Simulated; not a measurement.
{"formula": "SrHfSi2O7", "space_group": "C2", "property": "elastic stiffness", "method": {"name": "r²SCAN, from the stresses under strains of about 1% with the atoms relaxed, at 0 K", "program": "dft", "known_error": "In our tests of r²SCAN on semiconductors and insulators without moments, the bulk modulus was typically 6% from the measured one (167 crystals), and the shear modulus 4%, mostly too high (57)."}, "notes": ["The constants are the independent ones, in Voigt's notation, with x along a and y in the plane of a and b.", "The first three moduli are a polycrystal's, as Hill's means of Reuss's and Voigt's bounds, and they give the sound speeds and the Debye temperature. The hydrostatic bulk modulus is a single crystal's, in the limit of zero pressure. The minimum conductivity is Cahill's estimate of what vibrations alone would carry in the same solid fully disordered, at high temperature, and isn't the crystal's.", "An elastically stable crystal can still have unstable vibrations.", "The values leave out spin–orbit coupling.", "The remaining notes are on the crystal's structure and ground state.", "The gap in r²SCAN is typically 20 to 30% too narrow, by our tests."], "values": {"bulk_modulus_GPa": 145, "shear_modulus_GPa": 68.1, "young_modulus_GPa": 177, "poisson_ratio": 0.3, "elastically_stable": true, "elastic_constants_GPa": {"C11": 297, "C12": 87.5, "C13": 106, "C22": 196, "C23": 123, "C33": 222, "C44": 92.2, "C55": 98.1, "C66": 55.0, "C15": -13.5, "C25": 47.1, "C35": 22.6, "C46": 25.0}, "density_g_per_cm3": 5.13, "hydrostatic_bulk_modulus_GPa": 140, "bulk_modulus_bounds_GPa": [140, 150], "shear_modulus_bounds_GPa": [60.7, 75.6], "universal_anisotropy_index": 1.3, "bulk_over_shear_modulus": 2.13, "young_moduli_along_x_y_z_GPa": [228, 110, 134], "linear_compressibilities_along_x_y_z_per_TPa": [1.49, 3.68, 1.95], "longitudinal_sound_speed_km_per_s": 6.78, "transverse_sound_speed_km_per_s": 3.65, "mean_sound_speed_km_per_s": 4.07, "debye_temperature_K": 518, "minimum_lattice_thermal_conductivity_W_per_m_K": 1.4}, "structure": {"cell": {"a": 7.023, "b": 8.707, "c": 4.674, "beta": 100.18}, "sites": [["Sr", "2a", 0, 0, 0], ["Hf", "2a", 0, 0.5993, 0], ["Si", "4c", 0.2095, 0.2749, 0.4256], ["O", "2b", 0, 0.2101, 0.5], ["O", "4c", 0.1361, 0.7794, 0.276], ["O", "4c", 0.1737, 0.436, 0.2461], ["O", "4c", 0.2218, 0.6428, 0.7806]], "relaxed_in": "r²SCAN", "starting_structure": "a calculated one from the Open Quantum Materials Database"}, "ground_state": {"method": "r²SCAN", "program": "dft", "energy_above_hull_meV_per_atom": 26, "magnetic_order": "none"}, "notes_on_the_results": {"notes": ["The remaining notes are on the crystal's structure and ground state.", "The crystal lies 26 meV per atom above another structure of this formula, one from OQMD in space group P2_1/c."]}, "run_times": {"this_property": ["r²SCAN relaxation in a fixed cell for the elastic constants, 9 runs (11 atoms, 144 k-points): from 9 s (5 steps) to 24 s (6 steps) on 16 vCPUs (AMD EPYC), summing to 2.5 min."]}}